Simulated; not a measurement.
{"formula": "CsCdAsSe3", "space_group": "P2_1/c", "property": "Bader charges", "method": {"name": "r²SCAN+rVV10, with Bader's analysis of the density", "program": "our DFT code", "known_error": "In our tests on over 100 crystals, our DFT code's and VASP's mean charges of an element differed by 0.01 e in the median, and by about 0.3 e at most, in perchlorates, where our DFT code's match a calculation with all the electrons."}, "notes": ["A Bader charge is not an oxidation state: in a salt it's usually smaller, and in an alloy it also counts how the atoms share the space.", "Our own script averages the atoms' charges, and gives any maximum of the density on a bond between two like atoms of a non-metal or metalloid to those atoms.", "The remaining notes are on the crystal's structure and ground state.", "The gap in r²SCAN+rVV10 is typically 20 to 30% too narrow, by our tests."], "values": {"mean_charges_e": {"Cs": 0.82, "Cd": 0.76, "As": 0.48, "Se": -0.69}, "mean_basin_volumes_Å3": {"Cs": 39.6, "Cd": 21.3, "As": 22.4, "Se": 36.9}}, "structure": {"cell": {"a": 10.377, "b": 6.886, "c": 14.674, "beta": 132.18}, "sites": [["Cs", "4e", 0.1169, 0.207, 0.1818], ["Cd", "4e", 0.4818, 0.1714, 0.1425], ["As", "4e", 0.4027, 0.6441, 0.0321], ["Se", "4e", 0.2085, 0.1148, 0.4719], ["Se", "4e", 0.2535, 0.6848, 0.3446], ["Se", "4e", 0.3387, 0.6533, 0.6341]], "relaxed_in": "r²SCAN+rVV10", "starting_structure": "a measured one from the Crystallography Open Database"}, "ground_state": {"method": "r²SCAN+rVV10", "program": "our DFT code", "energy_above_hull_meV_per_atom": 0, "magnetic_order": "none"}, "run_times": {"this_property": ["Our DFT code, r²SCAN+rVV10 single point with Bader charges (24 atoms, 54 k-points): 49 s on 16 vCPUs (Intel Xeon)."]}}